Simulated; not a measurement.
{"formula": "NbHTeSe", "space_group": "R3m", "property": "effective masses", "method": {"name": "r²SCAN+rVV10 without spin–orbit coupling or phonons, as the bare bands' conductivity masses, averaged over each edge's carriers at 300 K", "program": "The DFT code and BoltzTraP2 26.3.1", "known_error": "In our tests against HSE06 with spin–orbit coupling, r²SCAN's mean masses were 8% off for the electrons of 12 semiconductors and 13% off for the holes of nine, which were mostly too light."}, "notes": ["A carrier's mass is the harmonic mean over directions.", "The distance to the next band is the least at one k-point, among the states within 0.1 eV of the edge.", "Spin–orbit coupling on its heavy atoms can change the masses markedly.", "Coordinates of k are in the reciprocal axes of the conventional cell.", "The remaining notes are on the crystal's structure and ground state.", "The gap in r²SCAN+rVV10 is typically 20 to 30% too narrow, by our tests.", "With spin–orbit coupling a gap in r²SCAN+rVV10 is usually too narrow, so it needn't be nearer the real one than the gap without."], "values": {"electron_mass_mₑ": 0.55, "electron_masses_by_direction_mₑ": {"in the ab plane": 0.57, "along c": 0.51}, "electron_density_of_states_mass_mₑ": 1.8, "effective_density_of_conduction_states_at_300_K_per_cm3": 6e+19, "conduction_bottom_at": "near k = (0.19, 0.19, 0)", "distance_to_the_next_conduction_band_eV": 0.92, "hole_mass_mₑ": 0.85, "hole_masses_by_direction_mₑ": {"in the ab plane": 0.75, "along c": 1.1}, "hole_density_of_states_mass_mₑ": 2.6, "effective_density_of_valence_states_at_300_K_per_cm3": 1e+20, "valence_top_at": "near k = (0.02, 0.06, 1.43)", "distance_to_the_next_valence_band_eV": 0.25}, "structure": {"cell": {"a": 3.508, "c": 21.078}, "sites": [["Nb", "3a", 0, 0, 0], ["H", "3a", 0, 0, 0.3375], ["Te", "3a", 0, 0, 0.7608], ["Se", "3a", 0, 0, 0.5858]], "relaxed_in": "r²SCAN+rVV10", "starting_structure": "a calculated one from the Alexandria database"}, "ground_state": {"method": "r²SCAN+rVV10", "program": "dft", "energy_above_hull_meV_per_atom": 6, "magnetic_order": "none"}, "run_times": {"this_property": ["r²SCAN+rVV10 single point with band energies, 7 runs (4 atoms, 196 k-points): from 6 s (bands at 80 k-points) to 23 s (bands at 320 k-points) on 4 vCPUs (Intel Xeon), summing to 87 s.", "BoltzTraP2, band interpolation and Boltzmann transport (4 atoms, 4 bands, 654 irreducible k-points): 47 s on 4 vCPUs (AMD EPYC).", "Together these used 8.9 vCPU-minutes."]}}